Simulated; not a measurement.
{"film": "amorphous In–Ga–Zn oxide (In:Ga:Zn = 2:1:3)", "defect": "one added H", "method": "Plane-wave PAW DFT in VASP 6.6.1, with the potentials In_d, Ga_d_GW, Zn, O and H, at 450 eV, in a periodic amorphous cell of about 72 metal atoms, made self-consistent at the one k-point (¼, ¼, ¼). Each run begins with a rough one in PBEsol, which in a charged cell gives a BRMIX warning, as it starts from neutral atoms. Every run is a single point at a structure that r²SCAN relaxed in our DFT code, in a cell that a learned potential had quenched. A defect's structure is a minimum from a search about one site. It needn't be the lowest there, nor its charge the stable one. The cell has one defect for about 100 O, and a uniform background cancels any charge. Its O are matched to the perfect film's by the least movement, which also names any vacant site, and a distance from the defect is from the nearest of that site and its H. r²SCAN and LAK are meta-GGAs, and HSE06 is a screened hybrid. A shift is a core electron's binding energy, as XPS sees it, less its element's mean in the perfect cell. An initial-state shift has no hole, and is that of the depth of r²SCAN's 1s level, for the metals too. A shift with the hole comes from the cost in total energy of taking an electron from one atom's O 1s, In 3d, Ga 2p or Zn 2p shell and out of the cell, while the valence electrons relax, without spin, and the atoms and the other core electrons are held. That cost less the 1s level's depth is set against its mean over eight O, or two atoms of that metal, drawn at random from the perfect cell, and the difference is added to the initial-state shift. A defect's cell is aligned with the perfect one on the levels of the half of the atoms that lie furthest from the defect. The atoms described are any hydroxyl's O, the nearest metal to any H on metal and, where electrons are trapped, the nearby metal or pair of metals whose spheres gain most s electrons in r²SCAN. Beside an H, those must also match the metals that hold the electrons in our DFT code. If that leaves no O or no metal, the most changed one is added, which is that within 4 Å whose 1s level the defect moves most, up or down. In, Ga and Zn count as bonded to O within 2.65, 2.35 and 2.5 Å, and to H within 2.45, 2.2 and 2.25, and H to O within 1.3.", "film's_making": "The film is modelled by 7 cubic, periodic and stoichiometric cells of 162 atoms, with no surface and no hydrogen of their own. A learned potential cooled each from a melt, at 10 K/ps from 1,900 to 700 K, at no pressure. 3 more of this film's cells were dropped for beginning to crystallise. r²SCAN relaxed the cells to zero pressure, though a cube keeps a shear stress of about 1 GPa, and aged them: it put a vacancy (neutral, and +2) or a proton at each O, or a hydride beside each metal atom, relaxed, undid that and relaxed again, and kept any form that was over 0.04 eV lower with no O–O or metal–metal bond. A wider search can still find lower ones. A sputtered or ALD film isn't made so, and its structure may differ.", "known_errors": "An initial-state shift can have the wrong sign beside a defect: in our first 450 or so defects, r²SCAN's hole added 0.4 to 1.0 eV at a hydroxyl, and took 0.3 to 1.0 eV from a metal with trapped electrons, 0.2 ± 0.1 from a hydride's metal and 0.1 ± 0.2 from an O beside a vacancy. Beside a charged defect that was alone, with no free carriers, the shifts would be roughly 0.2 eV higher for each positive charge and lower for each negative one, which can be 100% of them, and that isn't added. The few drawn atoms leave the zero of the shifts with a hole unsure by about 0.04 eV, or 8% of a shift of 0.5 eV. In five defects' cells, a cutoff of 600 eV or four k-points moved r²SCAN's shifts by at most 0.01 eV, or 2% of their mean size. Between gases, such shifts were within about 5% of those of PySCF with all electrons, though each metal had only two or three gases. No larger cell was tried, and no second code has repeated a film.", "lab_check": "Against hydroxyls' measured O 1s shifts in eight crystalline hydroxides and oxyhydroxides, r²SCAN's were 14% (0.16 eV) off on average, mostly too small, which passes our bar of 25%. LAK's and HSE06's were 12% off. In amorphous InGaZnO₄, ZnGa₂O₄ and ZnAl₂O₄, seven separations of O 1s from a metal's line, less the same in that metal's own oxide, were 92% (0.23 eV) off in r²SCAN, which misses that bar, though the sources themselves scatter by 0.1 to 0.3 eV. The shifts of metal–metal bonds in GaSe and InSe had the right sign and were 33% too small, but are too few for a test. No shift at a vacancy or a hydride was checked.", "series": "XPS shifts: added H atoms in amorphous In–Ga–Zn oxide (In:Ga:Zn = 2:1:3)", "cell": {"name": "cell 2, site 126", "atoms_with_no_defect": "In24 Ga12 Zn36 O90", "side_Å": 12.63, "film's_density_g/cm³": 6.06}, "charge": "+1", "hydrogen_is": "a hydroxyl", "atoms_within_4_Å_of_the_defect_or_described_below,_by_their_numbers_in_this_cell,_xyz_in_Å": "H 162: 0.00 0.00 0.00; O 100: 0.20 -0.28 0.91; O 87: 1.43 1.09 -0.82; Zn 38: 1.25 1.44 1.21; Zn 36: -1.43 -0.35 1.87; Ga 26: 1.73 -0.58 -1.68; O 105: 0.19 -1.82 -2.03; O 126: -2.52 -1.08 0.28; In 8: -1.43 -2.36 -0.87; In 3: 1.73 -1.97 1.24; O 114: -2.37 1.20 -1.78; O 149: 2.54 -1.84 -0.59; O 85: -0.07 -3.10 0.83; O 136: 3.02 0.31 1.55; O 144: -2.36 1.28 2.20; O 134: -1.10 3.32 -0.06; O 146: 0.60 1.55 3.14; In 19: -3.62 0.75 -0.15; Ga 31: -1.63 2.84 -1.72; O 128: 1.09 -1.78 3.15; Zn 69: 2.05 2.75 -1.59; O 139: 1.62 -0.12 -3.48; Zn 71: 3.79 1.11 -0.09", "atoms": [{"line": "O 1s of atom 100", "is": "a hydroxyl's O", "neighbours_(and_how_many_O_each_metal_has)": "Zn at 1.89 Å (4 O), Zn at 2.04 Å (5 O), In at 2.30 Å (6 O); H at 0.970 Å", "from_the_defect_Å": 0.97, "in_the_perfect_film": "Zn at 1.90 Å (4 O), Zn at 1.99 Å (5 O), In at 2.18 Å (5 O), Ga at 2.19 Å (5 O)", "moved_from_there_Å": 0.39, "initial-state_shift_in_r²SCAN_eV": 0.67, "of_which_the_change_from_the_perfect_film_eV": 1.2, "shift_with_the_hole_eV": {"r²SCAN": 1.53, "LAK": 1.64, "HSE06": 1.53}}, {"line": "Zn 2p of atom 69", "is": "the most changed metal within 4 Å", "neighbours": "O at 1.93, 1.93, 1.97 and 2.00 Å; nearest metal Zn at 2.82 Å", "from_the_defect_Å": 3.79, "in_the_perfect_film": "O at 1.92, 1.93, 1.97 and 1.98 Å; nearest metal Zn at 2.87 Å", "moved_from_there_Å": 0.14, "initial-state_shift_in_r²SCAN_eV": -0.04, "of_which_the_change_from_the_perfect_film_eV": -0.24, "shift_with_the_hole_eV": {"r²SCAN": 0.01, "LAK": -0.02, "HSE06": -0.03}}], "other_atoms_within_4_Å": {"columns": "the atom (and its neighbours), its distance from the defect in Å, its initial-state shift in r²SCAN, and the change in that from the perfect film, in eV", "rows": ["O 87 (GaZn3, was Ga2Zn2) 1.98 -0.30 -0.74", "Zn 38 (5 O) 2.26 0.03 -0.06", "Zn 36 (4 O) 2.38 -0.05 0.01", "Ga 26 (5 O) 2.48 -0.11 -0.15", "O 105 (In2GaZn) 2.73 -0.07 -0.12", "O 126 (In2Zn2) 2.76 -0.10 0.11", "In 8 (5 O) 2.89 -0.15 0.08", "In 3 (6 O, was 5 O) 2.90 -0.46 0.22", "O 114 (In2Ga) 3.19 -0.26 0.03", "O 149 (InGaZn) 3.20 -0.55 0.13", "O 85 (In2Zn2) 3.21 -0.40 0.08", "O 136 (InGaZn2, was GaZn2) 3.41 0.35 -0.01", "O 144 (InZn2, was In2Zn2) 3.47 -0.14 -0.08", "O 134 (Ga2Zn) 3.49 0.15 0.09", "O 146 (InZn3) 3.55 -0.12 -0.10", "In 19 (5 O, was 6 O) 3.70 0.16 0.09", "Ga 31 (4 O) 3.70 -0.23 -0.14", "O 128 (In2Zn, was In2Zn2) 3.78 -0.36 -0.04", "O 139 (Ga2Zn2, was GaZn2) 3.84 -0.24 0.31", "Zn 71 (5 O, was 4 O) 3.95 0.10 -0.16"]}, "initial-state_shifts_in_r²SCAN_of_the_cell's_89_O_other_than_a_hydroxyl's": {"mean_change_from_the_perfect_film_of_the_12_within_4_Å_eV": -0.03, "greatest_eV": {"here": 0.84, "at_the_same_sites_in_the_perfect_film": 0.79}, "number_over_+0.8_eV": {"here": 2, "at_the_same_sites_in_the_perfect_film": 0}}, "rough_addition_to_the_shifts_beside_the_defect_if_it_were_alone,_with_no_background_or_free_carriers,_as_a_point_charge_in_the_film's_calculated_static_permittivity_eV": 0.18, "mean_seconds_for_one_hole_on_16_vCPUs,_with_the_last_two_starting_from_r²SCAN's_orbitals": {"the start in PBEsol": 480, "r²SCAN": 572, "LAK": 666, "HSE06": 2636}, "run_times": ["r²SCAN ground state, with core levels and field gradients, in VASP, 2 runs (162 to 163 atoms): 604 to 1,687 s each on 16 vCPUs (AMD EPYC, Intel Xeon).", "single points with a core hole in r²SCAN, then LAK, then HSE06, in VASP, 2 runs (163 atoms): 3,501 to 5,210 s each on 16 vCPUs (AMD EPYC).", "LAK ground state, with core levels and field gradients, in VASP (163 atoms): 516 s on 16 vCPUs (Intel Xeon).", "HSE06 ground state, with core levels and field gradients, in VASP (163 atoms): 2,311 s on 16 vCPUs (Intel Xeon)."]}